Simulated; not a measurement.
{"formula": "Ag2GeTeS2", "space_group": "Imm2", "property": "point defect", "of": {"defect": "N on S's site"}, "method": {"name": "HSE06 supercell at one k-point, with the atoms held where r²SCAN+rVV10 left them after a search in PBEsol, and corrected for its size", "program": "VASP 6.6.1, with our DFT code for the band gap and the permittivities, our DFT code for the step to the valence-band top, and pydefect 0.10.1 for the correction", "known_error": "Only two deep acceptors' levels were checked, which were 0.06 and 0.13 eV deeper than measured. Any check of this hybrid's levels against measurement, here or in the notes, used r²SCAN's step from the supercell's highest filled level to the valence-band top. None was repeated with the hybrid's own step, which is used here. That step is calculated in our DFT code, and is taken to be the same in VASP."}, "notes": ["Charges from +1 to −1 were calculated, in a supercell of 48 atoms whose images lie 10.2 Å apart. There, at one mean-value k-point, away from Γ, VASP relaxed nine defect structures with PBEsol, and then, with r²SCAN+rVV10, the best at each charge that the defect held. A relaxation stops, often at its first step in the second functional, once it is predicted to gain under 4 meV more in the first or 8 meV in the second, and that gain is counted. One that runs out of steps may have up to 50 meV left. The size correction (after Kumagai and Oba) uses a static permittivity of 9.9 to 12.3 by axis, from our DFT code's perturbation theory with r²SCAN. That functional gives this crystal a direct gap of only 0.42 eV, so the permittivity is a rough one, from a coarse k-mesh that avoids the points of high symmetry.", "Only the nearest neighbours are listed, so longer bonds may be left out.", "The remaining notes are on the crystal's structure and ground state.", "r²SCAN+rVV10 puts Cu's and Ag's filled d levels too high, so such a compound's gap is typically 0.6 to 1.1 eV too narrow, and can close."], "structure": {"cell": {"a": 4.113, "b": 11.938, "c": 6.065}, "sites": [["Ag", "4d", 0, 0.3204, 0], ["Ge", "2a", 0, 0, 0.0779], ["Te", "2b", 0, 0.5, 0.3006], ["S", "4d", 0, 0.1577, 0.2643]], "relaxed_in": "r²SCAN+rVV10", "starting_structure": "a calculated one, made by putting other elements into a structure from the Materials Project or the Crystallography Open Database and relaxing it with the learned potential PET-OMat"}, "values": {"host_band_gap_eV": 0.98, "stable_charges": [0, -1], "transition_levels": [{"charges": "0/-1", "above_valence_band_eV": 0.23, "below_conduction_band_eV": 0.75}]}, "ground_state": {"method": "r²SCAN+rVV10", "program": "our DFT code", "energy_above_hull_meV_per_atom": 37, "magnetic_order": "none"}, "notes_on_the_results": {"notes": ["VASP then ran HSE06 on two of the defect's structures and on the perfect cell, with the atoms held. Those are the states that were stable in r²SCAN or might become so, and the hybrid hasn't tested any other charge. The valence-band top is the perfect cell's highest level, moved by HSE06's own step from its k-point to the true top, and the gap of 1.0 eV is HSE06's by our DFT code. These values leave out spin–orbit coupling, which hardly changes the ground state's gap. The step from the perfect cell's highest filled level to the valence-band top is 0.41 eV, by two HSE06 runs in our DFT code on r²SCAN+rVV10's structures: the perfect supercell at its one k-point, and the crystal's own cell on a k-mesh. Having only one k-point shifts that level, usually downwards through the exact exchange, and counting the step from it cancels that error.", "As the Fermi level rises through the gap, the defect's charge goes from 0 to −1. (0/−1) lies 0.23 eV above the valence-band top and 0.75 eV below the conduction-band bottom. No positive state was found to be stable in the gap.", "Counting from the valence-band top, the study from r²SCAN+rVV10's energies, in the same gap, has (0/−1) at 0.41 eV.", "At a charge of −1, it has 1 Ge at 1.77 Å and 3 Ag at 2.19 Å, where S had 1 Ge at 2.20 Å and 3 Ag at 2.52 Å. At a charge of 0, with one unpaired electron and 38% of the atoms' spin on one N, it has 1 Ge at 1.81 Å and 3 Ag at 2.17 Å, where S had 1 Ge at 2.20 Å and 3 Ag at 2.52 Å, and lies 0.3 Å off the site."]}, "run_times": {"this_property": ["Our DFT code, r²SCAN single point, 2 runs (6 atoms): 9 s (64 k-points) and 15 s (240 k-points) on 4 vCPUs (AMD EPYC).", "Our DFT code, r²SCAN single point with band energies, 2 runs (6 atoms, 144 k-points): 9 s (bands at 4 k-points) and 29 s (bands at 162 k-points) on 4 vCPUs (AMD EPYC).", "Our DFT code, HSE06 single point with band energies (6 atoms, 135 k-points, bands at 1 k-point): 70 s on 16 vCPUs (AMD EPYC).", "Our DFT code, HSE06 single point (6 atoms, 135 k-points): 60 s on 16 vCPUs (AMD EPYC).", "Our DFT code, r²SCAN single point with band energies (6 atoms, 135 k-points, bands at 4 k-points): 11 s on 4 vCPUs (Intel Xeon 6975P-C).", "Our DFT code, r²SCAN DFPT permittivity and Born charges with their ground state (6 atoms, 48 k-points): 1.7 min on 4 vCPUs (AMD EPYC).", "Our DFT code, r²SCAN DFPT Γ-point phonons with their ground state (6 atoms, 48 k-points): 5.9 min on 4 vCPUs (AMD EPYC 9R45).", "pydefect, finite-size charge corrections, 13 runs: 2 to 4 s each on 4 vCPUs, summing to 34 s.", "Our DFT code, HSE06 single point of the perfect supercell for the step to the valence-band top (48 atoms, 1 k-point): 15 s on 16 vCPUs (Intel Xeon).", "Our DFT code, HSE06 single point with band edges for the step to the valence-band top (6 atoms, 175 k-points): 13 s on 16 vCPUs (Intel Xeon).", "Its runs, timed or not, include those on the perfect crystal, and the semilocal search for the defect's structures."]}}